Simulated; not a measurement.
{"formula": "Cu2AgAu2Al2", "space_group": "C2/m", "property": "orbital make-up of the electronic states", "method": {"name": "r²SCAN, with Löwdin's projections of the states", "program": "our DFT code", "known_error": "In our tests on 61 crystals, our DFT code and VASP agreed within 0.05 eV on a centre and 1 point on a share nine times in ten, but another choice of orbitals often changes a share by 10 to 60% of itself, and typically moves a centre by 0.1 eV, or by 0.3 for an early metal's d and 0.7 for a metal's p."}, "notes": ["Our DFT code projects the states on free atoms' orbitals, made orthogonal by Löwdin's method, and our own script averages over energy, so counts and shares are approximate.", "A shell's centre is the mean energy of the middle 80% of its filled states, over all its element's atoms, and its marks are the means around their 10% and 90% points. Its count includes its share of the bonds, so a formally empty shell has one too.", "Energies are from the Fermi level, and states are counted down to −12 eV, or −17 for Al 3p. A shell may have gaps between its marks, so its centre is a mean and needn't be a level. Weight in a distant band can pull a mark far out, and the centre too.", "Densities of states are of both spins, and are converged to about 5%, except beside narrow peaks and in dips. Those at the Fermi level are averaged over about 0.1 eV, so beside a steep edge they take in its tail.", "These states are calculated without spin–orbit coupling, which would split Au 5d."], "caution": "Some of these results are doubtful; see the notes after them.", "values": {"filled_shells": {"Cu 3d": {"electrons_per_atom": 9.7, "centre_eV": -3.6, "lower_mark_eV": -5.1, "upper_mark_eV": -2.6}, "Ag 4d": {"electrons_per_atom": 9.8, "centre_eV": -5.33, "lower_mark_eV": -6.8, "upper_mark_eV": -3.8}, "Au 5d": {"electrons_per_atom": 9.7, "centre_eV": -5.21, "lower_mark_eV": -6.8, "upper_mark_eV": -3.2}, "Al 3p": {"electrons_per_atom": 2.6, "centre_eV": -4.4, "lower_mark_eV": -8.1, "upper_mark_eV": -0.8}}, "states_at_the_fermi_level_per_eV_per_atom": 0.24, "mean_states_per_eV_per_atom_in_ranges_from_the_fermi_level": {"−1.5 to 0 eV": 0.28, "−0.3 to 0 eV": 0.25, "0 to 0.3 eV": 0.23, "0 to 1.5 eV": 0.22}, "shares_at_the_fermi_level_percent": {"Al 3p": 36, "Cu 3d": 8, "Au 5d": 8, "Ag 4d": 3, "the rest": 45}, "states_at_the_fermi_level_per_eV_per_atom_of_its_element": {"Cu 3d": 0.071, "Ag 4d": 0.047, "Au 5d": 0.066, "Al 3p": 0.31}}, "structure": {"cell": {"a": 9.079, "b": 3.068, "c": 7.472, "beta": 91.97}, "sites": [["Cu", "4i", 0.1418, 0, 0.4575], ["Ag", "2a", 0, 0, 0], ["Au", "4i", 0.2694, 0, 0.8157], ["Al", "4i", 0.4501, 0, 0.3045]], "relaxed_in": "r²SCAN", "starting_structure": "a calculated one from the Alexandria database"}, "ground_state": {"method": "r²SCAN", "program": "our DFT code", "energy_above_hull_meV_per_atom": 56, "magnetic_order": "none"}, "notes_on_the_results": {"notes": ["Within 1.5 eV of the Fermi level the density of states, per eV and atom and averaged over about 0.1 eV, is highest (0.32) at −1.20 eV. Within 1.5 eV of the Fermi level it is lowest (0.19) at +0.65 eV.", "The rest of the states lies in shells that aren't named, such as most elements' outer s, or in no orbital, as between the atoms. At the Fermi level it is so large that the named shells are a poor description. Most metals' empty p shells aren't projected on, so their neighbours' counts and shares take in part of that weight."]}, "run_times": {"this_property": ["Our DFT code, r²SCAN single point with density of states (7 atoms, 720 k-points, 4,761-point k-mesh for the density of states): 42 s on 16 vCPUs (AMD EPYC)."]}}